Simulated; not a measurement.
{"formula": "BaSn2F6", "space_group": "C2/c", "property": "dielectric response", "method": {"name": "r²SCAN perturbation theory, at 0 K", "program": "dft", "known_error": "In our tests against measurements, in r²SCAN, electronic permittivities of main-group and closed-shell compounds were typically 4% too high (65 crystals), and static ones under 20 were 4% off (85, mostly measured at room temperature)."}, "notes": ["The indices and the reflectance, at normal incidence, hold well below the gap and above the vibrations, and the polarisability is by Clausius and Mossotti's relation. A single permittivity is a mean over directions, and the single index and the reflectance follow from the mean electronic permittivity. The principal indices are listed lowest first, and the birefringence is their spread.", "Tensors have x along a and y in the plane of a and b, and a Born tensor is that of the atom at its site's listed position, with a row for each direction of the field. An element's sites are numbered in the structure's order.", "The listed frequencies are harmonic, at Γ and transverse, with each degenerate set given once. Stability away from Γ wasn't calculated.", "The values leave out spin–orbit coupling.", "The remaining notes are on the crystal's structure and ground state.", "The gap of a halide in r²SCAN is typically 25 to 35% too narrow, by our tests."], "structure": {"cell": {"a": 11.934, "b": 8.185, "c": 8.412, "beta": 126.37}, "sites": [["Ba", "4e", 0, 0.1396, 0.25], ["Sn", "8f", 0.1615, 0.4064, 0.7434], ["F", "8f", 0.0866, 0.3648, 0.1184], ["F", "8f", 0.14, 0.0066, 0.6082], ["F", "8f", 0.1941, 0.3821, 0.5268]], "relaxed_in": "r²SCAN", "starting_structure": "a calculated one from the Alexandria database"}, "values": {"static_permittivity": 14.7, "electronic_permittivity": 2.86, "ionic_permittivity": 11.8, "refractive_index": 1.69, "principal_refractive_indices": [1.649, 1.71, 1.717], "birefringence": 0.069, "reflectance_below_the_gap": 0.066, "electronic_polarisability_Å3_per_formula_unit": 15.1, "static_permittivity_tensor": [[18.2, 0, 6.8], [0, 8.78, 0], [6.8, 0, 17.1]], "electronic_permittivity_tensor": [[2.95, 0, 0], [0, 2.72, 0], [0, 0, 2.92]], "born_charges_e": [{"site": "Ba", "mean": 2.8, "tensor": [[2.85, 0, 0.06], [0, 2.7, 0], [0.03, 0, 2.85]]}, {"site": "Sn", "mean": 2.65, "tensor": [[2.7, 0.03, -0.16], [0.07, 2.38, 0], [-0.12, 0.07, 2.87]]}, {"site": "F1", "mean": -1.35, "tensor": [[-0.91, -0.3, -0.21], [-0.1, -1.77, -0.28], [-0.12, -0.36, -1.38]]}, {"site": "F2", "mean": -1.34, "tensor": [[-1.68, 0.45, -0.35], [0.28, -1.08, 0.34], [-0.46, 0.47, -1.25]]}, {"site": "F3", "mean": -1.36, "tensor": [[-1.54, -0.19, 0.7], [0.01, -0.87, 0.02], [0.68, 0.19, -1.66]]}], "infrared_active_frequencies_cm-1": [39, 54, 76, 78, 95, 105, 109, 112, 120, 132, 157, 175, 179, 185, 241, 248, 248, 283, 351, 366, 370, 387, 430, 451], "permittivity_that_each_adds": [3.92, 0.74, 0.06, 3.0, 0.93, 0.06, 0.07, 0.06, 0.0, 0.23, 0.37, 0.01, 0.51, 0.19, 0.32, 0.35, 0.03, 0.01, 0.3, 0.36, 0.05, 0.12, 0.06, 0.1], "other_optical_frequencies_cm-1": [29, 49, 61, 68, 81, 82, 91, 102, 117, 119, 128, 135, 139, 174, 184, 206, 219, 233, 247, 256, 274, 374, 395, 396, 414, 452, 456], "highest_polar_longitudinal_frequency_cm-1": 492}, "ground_state": {"method": "r²SCAN", "program": "dft", "energy_above_hull_meV_per_atom": 0, "magnetic_order": "none"}, "notes_on_the_results": {"notes": ["Of the 11.8 that the ions add to the mean permittivity, 3.92 comes from the vibration at 39 cm⁻¹ (kinetic energy 58% Sn and 36% F) and 3.00 from that at 78 cm⁻¹ (74% F and 18% Sn). The polar vibrations' mean frequency, weighted by what each adds and taken over inverse squares, is 58 cm⁻¹.", "The lowest optical vibration's kinetic energy is 46% Ba, 44% Sn and 11% F, and the highest one's 90% F.", "The structure's symmetry forbids piezoelectricity."]}, "run_times": {"this_property": ["r²SCAN DFPT Γ-point phonons, permittivity and Born charges with their ground state (18 atoms, 36 k-points, further k-points of its own for the field's response): 38 s on 16 vCPUs (AMD EPYC)."]}}